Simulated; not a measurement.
{"formula": "Pr2O3", "space_group": "P-3m1", "property": "relaxed structure and ground state", "method": {"name": "revPBE+D3", "program": "our DFT code", "in_general": "The crystal is relaxed with density functional theory in our DFT code, a plane-wave PAW code, using revPBE+D3, with spin. That is revPBE, a GGA functional, with the D3(BJ) correction for dispersion forces. DFT starts from a learned potential's guess (PET-MAD or PET-OMat) where that lies near the starting structure, and from the starting structure too where the guess goes far. A few collinear magnetic orders are tried wherever a moment survives, and the relaxation keeps the starting symmetry unless such an order lowers it. All this is at 0 K, for perfectly ordered crystals, without zero-point energy, spin–orbit coupling or a Hubbard U.", "caveats": ["Holding 4f in the core can leave false steps in formation energy against La and Lu, which keep it in the valence. We haven't measured them in revPBE+D3. A frozen 4f shell overstates the lanthanides' contraction. In our r²SCAN tests against measured cells, insulators' volumes were typically 2% too large with Pr or Nd and 1 to 2% too small with Dy to Tm, against 0.5% too large with Y, La or Lu.", "A structure of 1926 has it in P321. This is the accepted one, in P-3m1.", "Our PAW files hold the 4f electrons of Pr in the core, as those of a trivalent ion, so its 4f moments and levels are left out unless a method treats that shell by name."]}, "notes": ["Pr is calculated as trivalent, with its 4f electrons held in the core, so their moment and levels are left out. Its PAW file is pslibrary's, regenerated by Quantum ESPRESSO 7.5's atomic code with an added f projector that was set by agreement with VASP.", "Holding 4f in the core can leave false steps in formation energy against La and Lu, which keep it in the valence. We haven't measured them in revPBE+D3. A frozen 4f shell overstates the lanthanides' contraction. In our r²SCAN tests against measured cells, insulators' volumes were typically 2% too large with Pr or Nd and 1 to 2% too small with Dy to Tm, against 0.5% too large with Y, La or Lu."], "structure": {"cell": {"a": 3.892, "c": 6.08}, "sites": [["Pr", "2d", "1/3", "2/3", 0.2472], ["O", "1a", 0, 0, 0], ["O", "2d", "1/3", "2/3", 0.6454]], "relaxed_in": "revPBE+D3", "starting_structure": "a calculated one from the Materials Project", "before_relaxation": {"space_group": "P-3m1", "cell": {"a": 3.889, "c": 6.059}, "sites": [["Pr", "2d", "1/3", "2/3", 0.2472], ["O", "1a", 0, 0, 0], ["O", "2d", "1/3", "2/3", 0.6455]]}}, "values": {"volume_Å3_per_atom": 15.95, "density_g_per_cm3": 6.87, "formation_energy_eV_per_atom": -3.253, "band_gap_eV": 3.84, "least_direct_gap_eV": 4.18, "magnetic_order_without_4f_moments": "none"}, "notes_on_the_results": {"notes": ["Relaxed Pr₂O₃: space group P-3m1, 5 atoms in the primitive cell, 15.95 Å³ per atom, 6.87 g/cm³", "Neighbours: Pr has 7 O (3 at 2.34, 1 at 2.42 and 3 at 2.70 Å). O1 has 6 Pr at 2.70 Å. O2 has 4 Pr (3 at 2.34 and 1 at 2.42 Å). The shortest Pr–Pr distance is 3.75 Å.", "Formation energy: −3.253 eV per atom, from double hcp Pr (space group P6_3/mmc) and O₂ molecules.", "Magnetism: no moments survive from a start with parallel spins. Pr's 4f moment is left out, since its 4f electrons are held in the core.", "Band gap (revPBE+D3): 3.84 eV, indirect, from Γ to K. The least direct gap is 4.18 eV, at K."]}, "run_times": {"this_calculation": ["Our DFT code, revPBE+D3 single point, 2 runs (5 atoms): 2 s (576 k-points) and 3 s (144 k-points, spin-polarised) on 4 vCPUs (AMD EPYC).", "Our DFT code, revPBE+D3 relaxation (5 atoms, 144 k-points, 6 steps): 13 s on 4 vCPUs (Intel Xeon).", "Our DFT code, revPBE+D3 single point with band energies, 2 runs (5 atoms, 144 k-points): 3 s (bands at 100 k-points) and 4 s (bands at 8 k-points) on 4 vCPUs.", "s-dftd3, D3 dispersion energies at several volumes (5 atoms): 1 s on 4 vCPUs (AMD EPYC).", "Together these used 1.7 vCPU-minutes."]}}